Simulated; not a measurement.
{"formula": "VN", "space_group": "P-6m2", "property": "electron–phonon coupling and superconductivity", "method": {"name": "Harmonic phonons and their coupling to the electrons by linear response in r²SCAN, without spin–orbit coupling, and then the isotropic Eliashberg equations, with an assumed μ* of 0.13, the conventional value (arXiv:cond-mat/9604124), which we take at the phonons' root mean square energy", "program": "dft", "known_error": "In our tests on 39 superconductors it gave 0.3 to 5.5 times the measured transition temperature, and typically 1.3 times, on 20 its λ was typically 1.5 times the value inferred from experiment, and a few metals that hardly superconduct, or don't, got transitions of up to 12 K."}, "notes": ["The mesh of phonons stands for a supercell 13 Å wide. The electrons' smearing of 0.4 eV, with which the phonons were calculated, can hide a weak charge-density wave. For the sums over the Fermi surface, the phonons and their coupling were interpolated onto a much denser mesh.", "A transition temperature of zero means that none was found down to 0.1 K."], "caution": "Some of these results are doubtful; see the notes after them.", "values": {"electron_phonon_coupling_lambda": 0.05, "lambda_by_the_element_that_moves": {"V": 0.03, "N": 0.02}, "three_lowest_branches_share_of_lambda_percent": 59, "most_strongly_coupled_share_of_the_zone_that_gives_half_of_lambda_percent": 4, "superconducting_temperature_K": 0.0, "superconducting_temperature_at_other_mu_star_K": {"0.10": 0, "0.16": 0}, "superconducting_temperature_anisotropic_K": 0.0, "sommerfeld_coefficient_with_phonon_enhancement_mJ_per_K2_per_mol_of_formula_units": 0.45, "states_of_both_spins_at_fermi_level_per_eV_per_atom": 0.09, "plasma_energy_eV": 1.6, "root_mean_square_fermi_speed_1e6_m_per_s": 0.3, "coupling_weighted_logarithmic_mean_phonon_energy_meV": 38, "coupling_weighted_root_mean_square_phonon_energy_meV": 54, "lambda_times_mean_square_phonon_energy_meV2": 160, "phonon_energy_below_which_half_of_lambda_lies_meV": 48, "highest_phonon_energy_meV": 85}, "measured": ["Measured on VN (B1, Fm-3m): Sommerfeld coefficient 4.3 mJ/(K²·mol of atoms) (low-temperature specific heat).", "Measured on VN (Fm-3m): electron–phonon coupling constant 0.54 (by McMillan's formula, Coulomb parameter 0.11).", "Measured on VN (Fm-3m): plasma energy 8.04 eV (film, 295 K, Drude-Lorentz fit to published optical spectra).", "Measured on VN (Fm-3m): plasma energy 6.4 eV (film, 300 nm, spectroscopic ellipsometry).", "Measured on VN (B1 (NaCl), Fm-3m): superconducting temperature 7.9 K (maximum reported, may be off-stoichiometric).", "Measured on VN (Fm-3m): superconducting temperature 8 K (approximate).", "Measured on VN (Fm-3m): superconducting temperature 8.2 K."], "structure": {"cell": {"a": 2.727, "c": 2.634}, "sites": [["V", "1a", 0, 0, 0], ["N", "1d", "1/3", "2/3", 0.5]], "relaxed_in": "r²SCAN", "starting_structure": "a calculated one from the Materials Project"}, "ground_state": {"method": "r²SCAN", "program": "dft", "energy_above_hull_meV_per_atom": 0, "magnetic_order": "none"}, "notes_on_the_results": {"notes": ["The density of states is averaged over much less than 0.1 eV, and a mean over that range differs from it.", "With an eighth of the points on the mesh for the Fermi surface, λ comes out 6% higher. That is usually mostly the coarser mesh's own error, and no error bar. The full mesh's density of states is within 3% of the converged one. The phonons' own mesh wasn't refined. The phonons were calculated directly at none of the wavevectors that would double the primitive cell, so an instability there could be missed."]}, "run_times": {"this_property": ["r²SCAN single point (2 atoms, 9×9×9 k-mesh): 2 s on 4 vCPUs (AMD EPYC 9R45).", "r²SCAN relaxation (2 atoms, 6,156 k-points, 4 steps): 5 s on 4 vCPUs (AMD EPYC).", "r²SCAN relaxation (2 atoms, 14,400 k-points, 3 steps): 4 s on 16 vCPUs (AMD EPYC).", "r²SCAN DFPT electron–phonon coupling with its ground state, Boltzmann resistivity and Eliashberg equations (2 atoms, 15×15×15 k-mesh, 5×5×5 q-mesh, 38×38×38 fine k- and q-mesh): 15 min on 16 vCPUs (AMD EPYC).", "Together these used 4.0 vCPU-hours."]}}